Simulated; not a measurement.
{"material": "Pnnm PtGe₂(101) on Fd-3m TiW(100) [bcc (100)]", "family": "joints between two conductors", "design": {"substrate": "TiW", "film": "PtGe2", "fit": 1}, "method": "One abrupt interface between two stoichiometric slabs in vacuum, at 0 K, with the film strained to the substrate. Indices are on the axes of each space group's standard setting. Each crystal was relaxed beforehand in r²SCAN+rVV10 in VASP. The learned potential PET-MAD ranked its faces and endings, and with D3 chose the arrangement, and but for magnetic metals and some other magnets set the film's thinning and inner displacements and each slab's far face, which DFT holds as they are. r²SCAN+rVV10 in our DFT code (PAW, 480 eV, dipole correction) relaxed up to 6 Å on each side of the interface, and the same atoms of each slab alone, for up to three pairs of endings. The values are those of the pair with the highest work of separation less the cost of its two cuts, which is the potential's less what the bare slabs gain in DFT.", "check_against_measurements": {"summary": "The works were compared with published values for 30 pairs. The 6 pairs of solid elements, whose values rest on estimated surface energies, were 0.27 J/m² off (root mean square), but the 24 of a metal on a carbide, nitride or boride, mostly measured as liquid drops and then raised by 28% (the median by which the solid metals' calculated surface energies exceed their liquids' measured surface tensions), were 1.3 J/m² too high on average, and their differences hardly beat predicting none (1.15 against 1.26 J/m²). The work functions of 41 faces, nearly all of elements, were 0.31 eV off, and 0.11 eV too low on average. Works between other compounds, and the distance, are unchecked. About a fifth of the library was added after this comparison: most of its magnets, ordered alloys and semimetals, every crystal of over 24 atoms, and those with Pr, Nd or a noble gas.", "properties": {"work of separation": {"bar": "missed, with an error in a change of 1.18 J/m², against a bar of 0.45 and 1.44 for predicting no change", "least_change_taken_as_resolved": "1.45 J/m²"}, "contact potential": {"bar": "missed, with an error in a change of 0.41 eV, against a bar of 0.30 and 0.82 for predicting no change", "least_change_taken_as_resolved": "0.45 eV"}}}, "warnings": ["TiW is a small ordered cell, which stands for a crystal whose mixed atoms are usually disordered.", "Nothing tests how far the two crystals would react in time, or whether this interface could be grown. Other faces, endings or oxygen contents can give very different values."], "caution": "Some of these results are doubtful; see the notes after them.", "substrate": {"formula": "TiW", "space_group": "Fd-3m", "lattice_lengths_A": [6.341, 6.341, 6.341], "face": "(100)", "cells_in_the_ending": 1, "outer_planes_before_relaxing": "TiW, TiW at 1.6 Å", "on_the_relaxed_bare_face": "each element's outermost atom lies at a depth of 0.0 Å for Ti and 0.2 Å for W", "bare_work_function_eV": 3.83}, "film": {"formula": "PtGe2", "space_group": "Pnnm", "lattice_lengths_A": [5.759, 6.216, 2.939], "face": "(101)", "cells_in_the_ending": 1, "outer_planes_before_relaxing": "Ge₂, Pt₂ at 0.4 Å, Ge₂ at 0.9 Å, Ge₂ at 2.6 Å", "on_the_relaxed_bare_face": "each element's outermost atom lies at a depth of 0.0 Å for Ge and 0.0 Å for Pt", "note": "The lattice lengths are the unstrained crystal's, and the bare levels the strained film's.", "bare_work_function_eV": 4.56}, "fit": "1 cell of PtGe₂(101) on 2 of TiW(100), with [10-1] along [001], in 40.2 Å² and 62 atoms; the film is strained by +2.0% and −1.9% in the plane and +0.0% along its normal", "values": {"work_of_separation_J_per_m2": 3.91, "shortest_distance_across_A": 2.52, "contact_potential_eV": 0.72}, "standard_errors": {}, "definitions": {"work_of_separation_J_per_m2": "The energy to part the interface into two relaxed slabs, with the film still strained.", "shortest_distance_across_A": "The shortest distance between an atom of the substrate and one of the film.", "contact_potential_eV": "The film's work function less the substrate's, on the bare faces that join."}, "search": ["the learned potential PET-MAD, with D3's dispersion, relaxed 32 placings, and has a work of separation of 4.09 J/m² for this one", "TiW ends, before relaxing and in one cell of its face, in TiW, TiW at 1.6 Å", "PtGe₂ ends, before relaxing and in one cell of its face, in Ge₂, Pt₂ at 0.4 Å, Ge₂ at 0.9 Å, Ge₂ at 2.6 Å", "TiW's indices are on its ordered cell's axes, and its (100) is the (100) face of its parent bcc"], "other_endings": [], "bonding": "shortest distance across 2.52 Å (Ge–Ti, the film's atom first); contacts within 1.17 times their covalent radii and 0.7 Å of both atoms' shortest: Ge–Ti 12.4 per nm² at 2.52–2.93 Å, Ge–W 12.4 per nm² at 2.70–2.80 Å, Pt–Ti 14.9 per nm² at 2.71–3.33 Å, Pt–W 9.9 per nm² at 2.72–3.16 Å", "structure": {"cell_A": [[4.484, 4.484, 0.0], [-4.484, 4.484, 0.0], [0.0, 0.0, 38.4]], "symbols": "Ti W Ti W Ti W Ti W Ti W Ti W Ti W Ti W Ti W Ti W Ti W Ti W Ti W Ti W Ti W Ti W Ge Ge Pt Pt Ge Ge Ge Ge Pt Pt Ge Ge Ge Ge Pt Pt Ge Ge Ge Ge Pt Pt Ge Ge Ge Ge Pt Pt Ge Ge", "substrate_atoms": 32, "positions_from_the_learned_potential_A": [[-2.24, 4.48, 7.21], [-0.0, 2.24, 7.45], [-2.24, 6.72, 8.78], [0.0, 8.97, 8.8], [-0.0, 2.24, 10.37], [-2.24, 4.48, 10.41], [0.0, 0.0, 11.98], [2.24, 2.24, 11.98], [-2.24, 4.49, 13.55], [0.0, 2.24, 13.55], [-2.24, 6.7, 15.17], [-4.48, 4.49, 15.13], [-0.01, 2.24, 16.73], [-2.23, 4.5, 16.74], [4.43, 4.49, 18.39], [2.17, 2.28, 18.16], [2.25, 4.48, 7.21], [-0.0, 6.73, 7.45], [2.24, 6.72, 8.78], [0.0, 4.48, 8.8], [-0.0, 6.73, 10.37], [2.24, 4.48, 10.41], [-0.0, 4.48, 11.98], [2.24, 6.73, 11.98], [2.24, 4.48, 13.55], [0.0, 6.73, 13.55], [-2.24, 2.27, 15.16], [0.01, 4.49, 15.14], [-0.01, 6.73, 16.73], [2.27, 4.49, 16.67], [0.35, 4.48, 18.45], [2.17, 6.71, 18.13], [2.41, 3.76, 31.19], [-3.27, 4.96, 31.19], [0.16, 7.28, 30.84], [0.24, 2.71, 30.84], [2.43, 6.25, 30.73], [-0.78, 4.98, 30.74], [1.33, 2.67, 28.65], [0.13, 8.35, 28.65], [-0.94, 6.07, 28.32], [-0.96, 1.61, 28.32], [1.3, 5.05, 27.91], [-1.98, 3.85, 27.92], [0.35, 1.72, 26.14], [-0.83, 7.36, 26.12], [-1.91, 5.12, 25.69], [2.57, 5.12, 25.69], [0.32, 4.03, 25.24], [1.5, 7.36, 25.26], [-0.67, 0.79, 23.55], [-1.89, 6.39, 23.47], [-2.92, 4.16, 23.14], [1.59, 4.16, 23.02], [-0.71, 3.07, 22.49], [0.43, 6.43, 22.55], [1.91, 3.19, 20.68], [-3.87, 4.51, 20.95], [-0.3, 6.77, 19.99], [-0.34, 2.25, 20.05], [1.91, 5.65, 20.56], [-1.89, 4.48, 19.53]], "relaxed_positions_A": [[-2.24, 4.48, 7.21], [-0.0, 2.24, 7.45], [-2.24, 6.72, 8.78], [0.0, 8.97, 8.8], [-0.0, 2.24, 10.37], [-2.24, 4.48, 10.41], [0.0, 0.0, 11.98], [2.24, 2.24, 11.98], [-2.24, 4.49, 13.57], [-0.0, 2.25, 13.56], [-2.24, 6.69, 15.18], [-4.47, 4.49, 15.15], [-0.01, 2.25, 16.76], [-2.25, 4.49, 16.75], [4.41, 4.49, 18.4], [2.17, 2.29, 18.18], [2.25, 4.48, 7.21], [-0.0, 6.73, 7.45], [2.24, 6.72, 8.78], [0.0, 4.48, 8.8], [-0.0, 6.73, 10.37], [2.24, 4.48, 10.41], [0.0, 4.48, 11.98], [2.24, 6.73, 11.98], [2.24, 4.48, 13.56], [-0.0, 6.72, 13.56], [-2.24, 2.27, 15.17], [-0.01, 4.48, 15.15], [-0.02, 6.72, 16.75], [2.28, 4.48, 16.67], [0.49, 4.49, 18.56], [2.16, 6.68, 18.13], [2.34, 3.72, 31.22], [-3.34, 4.93, 31.22], [0.1, 7.24, 30.87], [0.17, 2.67, 30.87], [2.36, 6.21, 30.76], [-0.85, 4.94, 30.77], [1.26, 2.63, 28.68], [0.06, 8.31, 28.68], [-1.0, 6.03, 28.35], [-1.03, 1.57, 28.35], [1.23, 5.01, 27.94], [-2.05, 3.81, 27.95], [0.28, 1.68, 26.17], [-0.9, 7.32, 26.15], [-1.97, 5.08, 25.72], [2.51, 5.08, 25.72], [0.25, 3.99, 25.27], [1.44, 7.32, 25.29], [-0.72, 0.78, 23.59], [-1.92, 6.36, 23.5], [-2.99, 4.15, 23.19], [1.54, 4.13, 23.08], [-0.76, 3.05, 22.54], [0.38, 6.42, 22.57], [1.89, 3.2, 20.74], [-3.81, 4.57, 20.96], [-0.31, 6.81, 20.02], [-0.36, 2.25, 20.07], [1.91, 5.67, 20.62], [-1.85, 4.46, 19.52]], "largest_force_eV_per_A": 0.031}, "notes_on_the_results": {"warnings": ["The joined cell has rearranged, moving an atom of Ge in PtGe₂ by 1.8 Å, and another search could end elsewhere.", "Alone, the slab of PtGe₂ has rearranged, moving an atom of Ge by 1.5 Å, much as in the joined cell. Its bare levels are that slab's, and the work is measured against it."]}, "run_times": ["structure search with the learned potential PET-MAD and D3 (62 atoms): 136 s on 16 vCPUs (AMD EPYC).", "r²SCAN+rVV10 relaxation of a slab in our DFT code, 3 runs (30 to 62 atoms): 68 to 202 s each on 16 vCPUs (Intel Xeon).", "r²SCAN+rVV10 single point of a slab in our DFT code, 3 runs (30 to 62 atoms): 44 to 211 s each on 16 vCPUs (Intel Xeon)."]}